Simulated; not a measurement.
{"formula": "GaOF", "space_group": "P4_12_12", "property": "band gap", "method": {"name": "HSE06, without phonons or spin–orbit coupling, but for the values that name the coupling", "program": "dft"}, "values": {"band_gap_eV": 5.07, "gap_type": "direct", "valence_top_at": "Γ", "conduction_bottom_at": "Γ", "least_direct_gap_eV": 5.07, "band_gap_with_spin_orbit_eV": 5.07}, "structure": {"cell": {"a": 4.886, "c": 5.604}, "sites": [["Ga", "4a", 0.0648, 0.0648, 0], ["O", "4a", 0.3328, 0.3328, 0], ["F", "4a", 0.6895, 0.6895, 0]], "relaxed_in": "r²SCAN", "starting_structure": "a calculated one, made by putting other elements into a structure from the Materials Project or the Crystallography Open Database and relaxing it with the learned potential PET-OMat"}, "ground_state": {"method": "r²SCAN", "program": "dft", "energy_above_hull_meV_per_atom": 14, "band_gap_eV": 3.79, "magnetic_order": "none"}, "notes_on_the_results": {"notes": ["Spin–orbit coupling doesn't change the gap in r²SCAN on this structure, and so is taken not to change HSE06's."], "on_the_method": {"known_error": "In our tests on crystals other than halides to which it gave 4 to 6 eV, HSE06 missed 14 measured band gaps by 0.4 eV on average, nearly always too narrow, and 28 edges of absorption by as much, either way."}}, "run_times": {"this_property": ["HSE06 single point with band energies (12 atoms, 54 k-points, bands at 4 k-points): 22 s on 16 vCPUs (AMD EPYC).", "r²SCAN+SOC single point with band energies (12 atoms, 64 k-points, with a search for the band edges over many further k-points): 19 s on 16 vCPUs (AMD EPYC).", "Together these used 11 vCPU-minutes.", "Of these, the runs added for a study of the band edges with spin–orbit coupling (methods run: r²SCAN+SOC) used 5.1 vCPU-minutes.", "A calculation may also rest on runs that weren't added for it."]}}